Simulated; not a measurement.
{"formula": "La3Ni4Cu2", "space_group": "C2/m", "property": "relaxed structure and formation energy", "method": {"name": "r²SCAN", "program": "dft", "known_error": "On alloys and other crystals with few anions or none in our tests, it missed measured formation enthalpies by 0.05 eV per atom and volumes by 1.5% on average. Its competing phases and elements may have used any of our builds. Put on one zero, their energies agreed within 0.13 meV per atom in nine of ten, but about one magnetic run in fifty ended in another state."}, "notes": ["A learned potential took the relaxation's first steps, and DFT finished it. No distortion of lower symmetry was looked for, except any that an order of spins or orbitals brings, so the crystal may be unstable against one.", "The hull is built from a list of measured and predicted phases of these elements, in the same method. Most of those were relaxed by a learned potential and then loosely by DFT, which in a few left the potential's cell as it was.", "In our tests the cohesive energies of 22 transition metals missed by 0.4 eV per atom on average, and a compound carries its elements' errors in proportion.", "The states at the Fermi level are averaged over about 0.1 eV.", "A label such as La1 counts that element's sites, in the structure's order.", "The formation energy is relative to double hcp La, ferromagnetic fcc Ni and fcc Cu."], "values": {"formation_energy_eV_per_atom": -0.227, "energy_above_hull_meV_per_atom": 23, "cohesive_energy_eV_per_atom": 4.47, "band_gap_eV": 0.0, "states_at_fermi_level_per_eV_per_atom": 0.64, "unenhanced_sommerfeld_coefficient_mJ_per_K2_per_mol_of_atoms": 1.52, "density_g_per_cm3": 7.34, "volume_Å3_per_atom": 19.57, "magnetic_order": "none", "dimensions_of_bonding": 3, "is_polar": false, "nearest_neighbours_Å": {"Ni–Ni": 2.34, "Ni–Cu": 2.41, "La–Ni": 3.02}, "neighbours": {"La1": "8 Ni (2 at 3.09, 4 at 3.11 and 2 at 3.14 Å), 4 Cu at 3.11 Å and 8 La (2 at 3.98, 4 at 4.09 and 2 at 4.13 Å)", "La2": "8 Ni at 3.02 to 3.15 Å, 4 Cu (2 at 3.10, 1 at 3.11 and 1 at 3.13 Å) and 8 La at 3.92 to 4.23 Å", "Ni1": "1 Ni at 2.35 Å, 2 Cu at 2.41 Å and 6 La at 3.07 to 3.15 Å", "Ni2": "2 Ni at 2.34 Å, 1 Cu at 2.41 Å and 6 La at 3.02 to 3.12 Å", "Cu": "3 Ni at 2.41 Å and 6 La (2 at 3.10, 3 at 3.11 and 1 at 3.13 Å)"}, "lowest_mixture_of_other_formulas": [{"formula": "La7Ni16", "space_group": "I-42m", "share_of_atoms": 0.568, "formation_energy_eV_per_atom": -0.278, "structure_is_from": "the Materials Project"}, {"formula": "LaCu2", "space_group": "P6/mmm", "share_of_atoms": 0.333, "formation_energy_eV_per_atom": -0.195, "structure_is_from": "the Materials Project"}, {"formula": "LaNi", "space_group": "Cmcm", "share_of_atoms": 0.099, "formation_energy_eV_per_atom": -0.264, "structure_is_from": "the Materials Project"}], "energy_above_that_mixture_meV_per_atom": 23}, "structure": {"cell": {"a": 10.715, "b": 4.133, "c": 8.174, "beta": 103.31}, "sites": [["La", "2a", 0, 0, 0], ["La", "4i", 0.3375, 0, 0.3302], ["Ni", "4i", 0.0582, 0, 0.3943], ["Ni", "4i", 0.277, 0, 0.9506], ["Cu", "4i", 0.384, 0, 0.722]], "relaxed_in": "r²SCAN", "before_relaxation": {"source": "a calculated one from the Alexandria database", "space_group": "C2/m", "cell": {"a": 10.683, "b": 4.196, "c": 8.229, "beta": 104.48}, "sites": [["La", "2a", 0, 0, 0], ["La", "4i", 0.337, 0, 0.3298], ["Ni", "4i", 0.0586, 0, 0.3939], ["Ni", "4i", 0.2771, 0, 0.9497], ["Cu", "4i", 0.3846, 0, 0.7219]]}}, "notes_on_the_results": {"notes": ["Another structure of this formula, one built by analogy with a form of La₃Ni₄Zn₂, in space group C2/m too but with its atoms arranged differently, lies 14 meV per atom below the crystal. That structure has a formation energy of −0.241 eV per atom and 18.6 Å³ per atom, and is listed with 9 atoms in its primitive cell. On its own mesh of k-points, that structure's gap is zero in r²SCAN.", "The relaxed crystal is itself among the listed phases, one from Alexandria.", "No lower state came from starting with parallel or opposed spins."]}, "run_times": {"relaxation_and_ground_state": ["The learned potential PET-OMat, first guess at the structure, which DFT may not use (9 atoms): 9 s on 4 vCPUs (Intel Xeon).", "r²SCAN single point, 3 runs (9 atoms): from 17 s (200 k-points, light settings) to 25 s (60 k-points, spin-polarised) on 4 vCPUs (AMD EPYC), summing to 61 s.", "r²SCAN single point, 9 runs: from 10 s (9 atoms, 200 k-points, spin-polarised, light settings) to 48 s (18 atoms, 120 k-points, spin-polarised, light settings) on 16 vCPUs, summing to 2.6 min.", "r²SCAN relaxation (9 atoms, 240 k-points, 4 steps): 10 s on 16 vCPUs (AMD EPYC).", "r²SCAN single point with band energies (9 atoms, 240 k-points, bands at 353 k-points): 21 s on 16 vCPUs (Intel Xeon).", "Together these used 55 vCPU-minutes."]}}